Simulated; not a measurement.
{"formula": "La2RhZn3Ge4", "space_group": "P-4m2", "property": "Bader charges", "method": {"name": "r²SCAN, with Bader's analysis of the density", "program": "our DFT code", "known_error": "In our tests on over 100 crystals, our DFT code's and VASP's mean charges of an element differed by 0.01 e in the median, and by about 0.3 e at most, in perchlorates, where our DFT code's match a calculation with all the electrons."}, "notes": ["Sites are numbered by element in the order of the structure's list, and are given only where an element's atoms differ by 0.05 e or more.", "A Bader charge is not an oxidation state: in a salt it's usually smaller, and in an alloy it also counts how the atoms share the space.", "Our own script averages the atoms' charges, and gives any maximum of the density on a bond between two like atoms of a non-metal or metalloid to those atoms.", "Electrons between the atoms, as in an electride, count as an atom's unless the density has a maximum there."], "values": {"mean_charges_e": {"La": 1.52, "Rh": -0.82, "Zn": 0.02, "Ge": -0.57}, "charges_of_unlike_sites_e": {"Zn1": 0.17, "Zn2": -0.05}, "mean_basin_volumes_Å3": {"La": 22.3, "Rh": 20.6, "Zn": 15.2, "Ge": 20.7}}, "structure": {"cell": {"a": 4.349, "c": 10.25}, "sites": [["La", "2g", 0, 0.5, 0.2462], ["Rh", "1a", 0, 0, 0], ["Zn", "1b", 0.5, 0.5, 0], ["Zn", "2g", 0, 0.5, 0.6328], ["Ge", "1c", 0.5, 0.5, 0.5], ["Ge", "1d", 0, 0, 0.5], ["Ge", "2g", 0, 0.5, 0.8746]], "relaxed_in": "r²SCAN", "starting_structure": "a calculated one from the Alexandria database"}, "ground_state": {"method": "r²SCAN", "program": "our DFT code", "energy_above_hull_meV_per_atom": 68, "magnetic_order": "none"}, "run_times": {"this_property": ["Our DFT code, r²SCAN single point with Bader charges (10 atoms, 432 k-points): 46 s on 4 vCPUs (AMD EPYC)."]}}